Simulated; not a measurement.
{"formula": "TlEuBr3", "space_group": "Cmcm", "property": "orbital make-up of the electronic states", "method": {"name": "r²SCAN+rVV10, with Löwdin's projections of the states", "program": "our DFT code", "known_error": "In our tests on 61 crystals, our DFT code and VASP agreed within 0.05 eV on a centre and 1 point on a share nine times in ten, but another choice of orbitals often changes a share by 10 to 60% of itself, and typically moves a centre by 0.1 eV, or by 0.3 for an early metal's d and 0.7 for a metal's p."}, "notes": ["Our DFT code projects the states on free atoms' orbitals, made orthogonal by Löwdin's method, and our own script averages over energy, so counts and shares are approximate.", "A shell's centre is the mean energy of the middle 80% of its filled states, over all its element's atoms, and its marks are the means around their 10% and 90% points. Its count includes its share of the bonds, so a formally empty shell has one too.", "Energies are from the valence-band top, and states are counted down to −12 eV, or −17 for Tl 6s, Tl 6p, Eu 5d and Br 4p. A shell may have gaps between its marks, so its centre is a mean and needn't be a level. Weight in a distant band can pull a mark far out, and the centre too.", "The shares of the highest filled and the lowest empty state are means over any states that are degenerate with them. Those within 0.3 eV can differ, since a flatter band nearby can outweigh that state.", "The rest of the states lies in shells that aren't named, such as most elements' outer s, or in no orbital, as between the atoms. Most metals' empty p shells aren't projected on, so their neighbours' counts and shares take in part of that weight.", "The d shell of Eu is wide enough to take in part of the neighbours' states, so its weight in the filled states can be too high.", "These states are calculated without spin–orbit coupling, which would split Br 4p, Eu 4f and Tl 6p, and could mix or swap the make-up of the band edges.", "The remaining notes are on the crystal's structure and ground state.", "r²SCAN can make the volume of a compound of divalent Eu 5% too small.", "r²SCAN puts europium's filled 4f states too high, so the real gap may be much wider than r²SCAN's.", "The ground state's two gaps alone don't show whether spin–orbit coupling has inverted the bands.", "With spin–orbit coupling a gap in r²SCAN+rVV10 is usually too narrow, unless the bands are inverted, so it needn't be nearer the real one than the gap without.", "r²SCAN+rVV10 can choose the wrong magnetic order, or give one to a crystal that really has none."], "caution": "The crystal's structure or ground state is in some doubt; see the notes after the results.", "structure": {"cell": {"a": 4.388, "b": 13.955, "c": 11.072}, "sites": [["Tl", "4c", 0, 0.2509, 0.25], ["Eu", "4a", 0, 0, 0], ["Br", "4c", 0, 0.9233, 0.25], ["Br", "8f", 0, 0.359, 0.5549]], "relaxed_in": "r²SCAN+rVV10", "starting_structure": "a calculated one, made by putting other elements into a structure from the Materials Project or the Crystallography Open Database and relaxing it with the learned potential PET-OMat"}, "values": {"filled_shells": {"Tl 6s": {"electrons_per_atom": 1.9, "centre_eV": -6.26, "lower_mark_eV": -7.4, "upper_mark_eV": -3.5}, "Tl 6p": {"electrons_per_atom": 0.8, "centre_eV": null, "lower_mark_eV": null, "upper_mark_eV": -4.3}, "Eu 5d": {"electrons_per_atom": 1.2, "centre_eV": null, "lower_mark_eV": null, "upper_mark_eV": -4.0}, "Eu 4f": {"electrons_per_atom": 7.0, "centre_eV": -0.09, "lower_mark_eV": -0.1, "upper_mark_eV": 0.0}, "Br 4p": {"electrons_per_atom": 5.4, "centre_eV": -4.55, "lower_mark_eV": -5.6, "upper_mark_eV": -3.7}}, "shares_within_0.3_eV_of_the_valence_band_top_percent": {"Eu 4f": 99, "Br 4p": 1}, "shares_within_0.3_eV_of_the_conduction_band_bottom_percent": {"Tl 6p": 48, "Eu 5d": 27, "Br 4p": 4, "Eu 4f": 1, "Tl 6s": 1, "the rest": 20}, "shares_of_the_highest_filled_state_percent": {"Eu 4f": 97, "Br 4p": 2}, "shares_of_the_lowest_empty_state_percent": {"Tl 6p": 48, "Eu 5d": 26, "Br 4p": 3, "the rest": 23}, "other_spins_edge_below_the_valence_band_top_eV": 3.15, "other_spins_edge_above_the_conduction_band_bottom_eV": 0.2, "top_and_bottom_have_opposite_spins": false}, "ground_state": {"method": "r²SCAN+rVV10", "program": "our DFT code", "energy_above_hull_meV_per_atom": 32, "magnetic_order": "ferromagnetic", "kind_of_order_is_decided_in_this_method": false}, "notes_on_the_results": {"notes": ["Part of Tl 6p lies far down, among the s bands, which pull its lower mark down to −16.6 eV, and can pull its centre too, which comes out at −6.45 eV, so neither is given as a value.", "Part of Eu 5d lies far down, among the s bands, which pull its lower mark down to −16.7 eV, and can pull its centre too, which comes out at −6.84 eV, so neither is given as a value.", "The remaining notes are on the crystal's structure and ground state.", "The magnetic order is undecided, since the lowest states are too close to rank with confidence.", "The gap depends on the order: in r²SCAN+rVV10 and on the same k-points, another state, with opposed spins and no net moment, has a gap that is 0.09 eV wider."]}, "run_times": {"this_property": ["Our DFT code, r²SCAN+rVV10 single point with density of states (10 atoms, 147 k-points, 845-point k-mesh for the density of states, spin-polarised): 31 s on 16 vCPUs (AMD EPYC)."]}}